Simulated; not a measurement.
{"formula": "Mg3PdAu2Ga3", "space_group": "P-62m", "property": "orbital make-up of the electronic states", "method": {"name": "r²SCAN, with Löwdin's projections of the states", "program": "our DFT code", "known_error": "In our tests on 61 crystals, our DFT code and VASP agreed within 0.05 eV on a centre and 1 point on a share nine times in ten, but another choice of orbitals often changes a share by 10 to 60% of itself, and typically moves a centre by 0.1 eV, or by 0.3 for an early metal's d and 0.7 for a metal's p."}, "notes": ["Our DFT code projects the states on free atoms' orbitals, made orthogonal by Löwdin's method, and our own script averages over energy, so counts and shares are approximate.", "A shell's centre is the mean energy of the middle 80% of its filled states, over all its element's atoms, and its marks are the means around their 10% and 90% points. Its count includes its share of the bonds, so a formally empty shell has one too.", "Energies are from the Fermi level, and states are counted down to −12 eV, or −17 for Ga 4s and Ga 4p. A shell may have gaps between its marks, so its centre is a mean and needn't be a level. Weight in a distant band can pull a mark far out, and the centre too.", "Densities of states are of both spins, and are converged to about 5%, except beside narrow peaks and in dips. Those at the Fermi level are averaged over about 0.1 eV, so beside a steep edge they take in its tail.", "The rest of the states lies in shells that aren't named, such as most elements' outer s, or in no orbital, as between the atoms. Most metals' empty p shells aren't projected on, so their neighbours' counts and shares take in part of that weight.", "These states are calculated without spin–orbit coupling, which would split Au 5d."], "values": {"filled_shells": {"Pd 4d": {"electrons_per_atom": 9.3, "centre_eV": -3.8, "lower_mark_eV": -5.2, "upper_mark_eV": -2.3}, "Au 5d": {"electrons_per_atom": 9.7, "centre_eV": -5.32, "lower_mark_eV": -6.2, "upper_mark_eV": -4.1}, "Ga 4s": {"electrons_per_atom": 1.4, "centre_eV": -6.39, "lower_mark_eV": -9.1, "upper_mark_eV": -1.5}, "Ga 4p": {"electrons_per_atom": 2.7, "centre_eV": -3.28, "lower_mark_eV": -7.1, "upper_mark_eV": -0.5}}, "states_at_the_fermi_level_per_eV_per_atom": 0.34, "mean_states_per_eV_per_atom_in_ranges_from_the_fermi_level": {"−1.5 to 0 eV": 0.34, "−0.3 to 0 eV": 0.38, "0 to 0.3 eV": 0.27, "0 to 1.5 eV": 0.27}, "shares_at_the_fermi_level_percent": {"Ga 4p": 55, "Ga 4s": 9, "Pd 4d": 6, "Au 5d": 5, "the rest": 26}, "states_at_the_fermi_level_per_eV_per_atom_of_its_element": {"Pd 4d": 0.2, "Au 5d": 0.069, "Ga 4s": 0.09, "Ga 4p": 0.55}}, "structure": {"cell": {"a": 7.364, "c": 3.284}, "sites": [["Mg", "3f", 0.381, 0, 0], ["Pd", "1a", 0, 0, 0], ["Au", "2d", "1/3", "2/3", 0.5], ["Ga", "3g", 0.7251, 0, 0.5]], "relaxed_in": "r²SCAN", "starting_structure": "a calculated one from the Open Quantum Materials Database"}, "ground_state": {"method": "r²SCAN", "program": "our DFT code", "energy_above_hull_meV_per_atom": 0, "magnetic_order": "none"}, "notes_on_the_results": {"notes": ["Within 1.5 eV of the Fermi level the density of states, per eV and atom and averaged over about 0.1 eV, is highest (0.45) at −1.45 eV. Within 1.5 eV of the Fermi level it is lowest (0.18) at the upper end of that range."]}, "run_times": {"this_property": ["Our DFT code, r²SCAN single point with density of states (9 atoms, 396 k-points, 2,420-point k-mesh for the density of states): 26 s on 16 vCPUs (AMD EPYC)."]}}